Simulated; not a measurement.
{"formula": "SrCaCu2P2", "space_group": "P-3m1", "property": "relaxed structure and formation energy", "method": {"name": "r²SCAN", "program": "dft", "known_error": "On compounds other than oxides and halides in our tests, it missed measured formation enthalpies by 0.06 eV per atom and volumes by 1.6% on average. Its competing phases and elements may have used any of our builds. Put on one zero, their energies agreed within 0.13 meV per atom in nine of ten, but about one magnetic run in fifty ended in another state."}, "notes": ["A learned potential took the relaxation's first steps, and DFT finished it. No distortion of lower symmetry was looked for, except any that an order of spins or orbitals brings, so the crystal may be unstable against one.", "The hull is built from a list of measured and predicted phases of these elements, in the same method. Most of those were relaxed by a learned potential and then loosely by DFT, which in a few left the potential's cell as it was.", "In our tests the cohesive energies of 22 transition metals missed by 0.4 eV per atom on average, and a compound carries its elements' errors in proportion.", "The formation energy is relative to fcc Sr (ferromagnetic in r²SCAN, unlike the real metal; the moments lower that metal by about 8 meV per Sr atom), fcc Ca, fcc Cu and black P (measured enthalpies usually start from red P or else from white P, which lies higher).", "Our list of phases has no other structure of this formula, so none was compared."], "caution": "Some of these results are doubtful; see the notes after them.", "values": {"formation_energy_eV_per_atom": -0.976, "energy_above_hull_meV_per_atom": 1, "cohesive_energy_eV_per_atom": 4.05, "band_gap_eV": 0.0, "states_at_fermi_level_per_eV_per_atom": 0.05, "unenhanced_sommerfeld_coefficient_mJ_per_K2_per_mol_of_atoms": 0.11, "density_g_per_cm3": 4.5, "volume_Å3_per_atom": 19.47, "magnetic_order": "none", "dimensions_of_bonding": 3, "is_polar": false, "nearest_neighbours_Å": {"Cu–P": 2.34, "Ca–Cu": 3.04, "Sr–P": 3.18}, "neighbours": {"Sr": "6 P at 3.18 Å and 6 Cu at 3.19 Å [SrP₆ octahedron, angles 79 to 101°]", "Ca": "6 Cu at 3.04 Å and 6 P at 3.05 Å [CaP₆ octahedron, angles 83 to 97°]", "Cu": "3 P at 2.34 Å and 3 Ca at 3.04 Å [CuP₃ trigonal plane]", "P": "3 Cu at 2.34 Å, 3 Ca at 3.05 Å and 3 Sr at 3.18 Å"}, "lowest_mixture_of_other_formulas": [{"formula": "CaCuP", "space_group": "P6_3/mmc", "share_of_atoms": 0.5, "formation_energy_eV_per_atom": -0.997, "structure_is_from": "the Materials Project"}, {"formula": "SrCuP", "space_group": "P6_3/mmc", "share_of_atoms": 0.5, "formation_energy_eV_per_atom": -0.958, "structure_is_from": "the Materials Project"}], "energy_above_that_mixture_meV_per_atom": 1}, "structure": {"cell": {"a": 4.058, "c": 8.194}, "sites": [["Sr", "1a", 0, 0, 0], ["Ca", "1b", 0, 0, 0.5], ["Cu", "2d", "1/3", "2/3", 0.2643], ["P", "2d", "1/3", "2/3", 0.7383]], "relaxed_in": "r²SCAN", "before_relaxation": {"source": "a calculated one from the Open Quantum Materials Database", "space_group": "P-3m1", "cell": {"a": 4.081, "c": 8.176}, "sites": [["Sr", "1a", 0, 0, 0], ["Ca", "1b", 0, 0, 0.5], ["Cu", "2d", "1/3", "2/3", 0.265], ["P", "2d", "1/3", "2/3", 0.7384]]}}, "notes_on_the_results": {"notes": ["The states at the Fermi level are averaged over about 0.1 eV. Its bands overlap so little that this average may be what gives it most of them, so they and the Sommerfeld coefficient are only rough.", "Through its 6 P, Sr shares faces with 2 Ca, edges with 6 Sr and 6 Cu, and corners with 12 Ca and 6 Cu. Through its 6 P, Ca shares faces with 2 Sr, edges with 6 Ca and 6 Cu, and corners with 12 Sr and 6 Cu. Through its 3 P, Cu shares edges with 3 Sr and 3 Ca, and corners with 3 Sr, 3 Ca and 6 Cu (Cu–P–Cu 120°).", "The relaxed crystal is itself among the listed phases, one from Alexandria.", "No lower state came from starting with parallel spins.", "It has no gap, as the valence and conduction bands overlap, by at least 0.05 eV.", "Its bands, in r²SCAN, touch or overlap only slightly, and that functional can close a real gap."]}, "run_times": {"relaxation_and_ground_state": ["The learned potential PET-MAD, first guess at the structure, which DFT may not use (6 atoms): 13 s on 4 vCPUs (AMD EPYC).", "r²SCAN single point, 5 runs (6 atoms): from 8 s (375 k-points, light settings) to 14 s (882 k-points) on 4 vCPUs (AMD EPYC), summing to 55 s.", "r²SCAN relaxation (6 atoms, 405 k-points, 4 steps): 16 s on 4 vCPUs (AMD EPYC).", "r²SCAN single point with band energies, 2 runs (6 atoms, 450 k-points): 11 s (bands at 19 k-points) and 19 s (bands at 202 k-points) on 4 vCPUs (AMD EPYC).", "r²SCAN single point with band energies (6 atoms, 450 k-points, bands at 798 k-points): 11 s on 16 vCPUs (AMD EPYC).", "Together these used 11 vCPU-minutes."]}}